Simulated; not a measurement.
{"formula": "Sr2BiMnS5", "space_group": "Cmc2_1", "property": "magnetic ordering temperature, exchange couplings and magnons", "method": {"name": "r²SCAN fit to collinear orders' energies, with a classical Monte Carlo", "program": "The DFT code and UppASD 6.0.2", "known_error": "On insulators in our tests, it came within a quarter of the measured ordering temperature for 8 of 17, and was mostly too high."}, "notes": ["The couplings are from the energies of collinear orders, with the relaxed crystal held. 12 runs were made, in cells of up to 36 atoms. The k-meshes have 24 to 81 points.", "The Curie–Weiss temperature is much rougher than an ordering temperature, and can have the wrong sign where couplings compete.", "A coupling's neighbours are the number of such pairs that an atom of its first site has, on average.", "With the same couplings, quantum spins S would have mean-field and Curie–Weiss temperatures (S + 1)/S times as large as these classical ones.", "For Cr, Mn, Fe and Ni, r²SCAN's couplings are about 1.2 to 2.2 times too strong (judging by Alaei et al., arXiv:2504.15764). Classical spins order too low, which partly hides that in the temperature.", "The values leave out spin–orbit coupling.", "The remaining notes are on the crystal's structure and ground state.", "Without spin–orbit coupling, the gap in r²SCAN of a compound of Pb, Bi or Po can be far wider than the real one, as it is in PbTe and Bi₂Te₃.", "r²SCAN can choose the wrong magnetic order, or give one to a crystal that really has none."], "caution": "Some of these results are doubtful; see the notes after them.", "structure": {"cell": {"a": 4.078, "b": 17.623, "c": 12.316}, "sites": [["Sr", "4a", 0, 0.1162, 0], ["Sr", "4a", 0, 0.1253, 0.3491], ["Bi", "4a", 0, 0.1978, 0.6526], ["Mn", "4a", 0, 0.4538, 0.2583], ["S", "4a", 0, 0.0152, 0.6784], ["S", "4a", 0, 0.2942, 1.0001], ["S", "4a", 0, 0.3278, 0.3187], ["S", "4a", 0, 0.3436, 0.6739], ["S", "4a", 0, 0.4948, 0.9222]], "relaxed_in": "r²SCAN", "starting_structure": "a calculated one from the Alexandria database"}, "values": {"neel_temperature_K": 81, "mean_field_temperature_K": 206, "curie_weiss_temperature_K": -52, "model_keeps_the_order": true, "magnon_bandwidth_meV": 34, "fastest_magnon_speed_km_per_s": 13, "mean_spins_with_what_they_induce_μB": {"Mn": 4.0}, "chief_couplings": [{"pair": "Mn–Mn", "distance_Å": 4.08, "neighbours": 2, "spins": "opposed", "J_meV": -14.9}, {"pair": "Mn–Mn", "distance_Å": 6.37, "neighbours": 2, "spins": "opposed", "J_meV": -2.5}, {"pair": "Mn–Mn", "distance_Å": 7.56, "neighbours": 4, "spins": "parallel", "J_meV": 4.7}, {"pair": "Mn–Mn", "distance_Å": 9.04, "neighbours": 4, "spins": "half opposed", "J_meV": 0.6}]}, "ground_state": {"method": "r²SCAN", "program": "dft", "energy_above_hull_meV_per_atom": 50, "magnetic_order": "antiferromagnetic"}, "notes_on_the_results": {"notes": ["They are fitted to E = −Σ J e·e over pairs of unit vectors, so a positive J favours parallel spins. There are 4 couplings, out to 9.0 Å, which take in those of longer bonds. The fit has no separate term for one bond within that reach, at 8.16 Å, so its coupling is either missing or taken in by others. The fit misses the energies by 0.95 meV per spin, where those energies span 51 meV per spin. So large a misfit could hide weak couplings that matter, so the results are rough.", "All of one atom's couplings add up to: Mn +53.4 meV. In such a sum each counts as positive where it favours this order. In the model, parallel spins lie 33 meV per spin above this order, with the structure held.", "In the model this order is stable against every small turn, so no spiral, canting or other order lies lower.", "In one direction its order has next to no stiffness, since its layers or chains are hardly coupled or since couplings cancel, and a lone layer or chain of such spins never quite orders. So the Monte Carlo's figure is only an estimate: the temperature at which the order spreads across the finite sample that was simulated, or across one of its layers. Whether and where the real crystal orders would depend on its anisotropy and on quantum fluctuations, which are left out.", "The magnons are from linear spin-wave theory without anisotropy. The long waves' speed in the slowest direction couldn't be settled.", "The remaining notes are on the crystal's structure and ground state.", "Against the structure on which the magnetic orders were first compared, the lowest one's relaxation shifts atoms by up to 0.09 Å.", "The ground state's band edges weren't searched for again with spin–orbit coupling, so its gap with that may be too wide."]}, "run_times": {"this_property": ["r²SCAN single point, 12 runs (spin-polarised): from 23 s (18 atoms, 81 k-points) to 60 s (36 atoms, 36 k-points) on 16 vCPUs, summing to 7.8 min.", "UppASD, classical Heisenberg Monte Carlo temperature scan with the model's ground state and spin waves (4 spins and 24 couplings per cell, supercells of some thousands of spins): 42 s on 16 vCPUs (AMD EPYC).", "Together these used 2.3 vCPU-hours."]}}